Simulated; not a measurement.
{"formula": "K3Np2HfS6", "space_group": "C2/m", "property": "band gap", "method": {"name": "HSE06, without phonons or spin–orbit coupling", "program": "dft", "known_error": "In our tests HSE06 left no gap in two magnets that are measured to have one of about 1 eV or more."}, "notes": ["The calculation keeps the crystal's symmetry, so it could miss a gap that needs orbitals or charges to order, or atoms to pair.", "The remaining notes are on the crystal's structure and ground state.", "A partly filled 5f shell has several states in r²SCAN, and a calculation can end in one that is up to 0.1 eV per atom above the lowest, with another gap and another ranking of the magnetic orders. In our tests, r²SCAN's volumes for metals with moments on uranium, plutonium or americium ran from 6% too small to 15% too large.", "The ground state's moments on neptunium are the spins alone, without the orbital moments that spin–orbit coupling brings. The real moments on neptunium, and their order, may be quite different, and in many such metals they vanish.", "r²SCAN+rVV10 can give a metal moments that are too large, or that the real one lacks, and can choose the wrong order."], "caution": "The crystal's structure or ground state is in some doubt; see the notes after the results.", "values": {"band_gap_eV": 0.0}, "structure": {"cell": {"a": 6.901, "b": 11.929, "c": 7.629, "beta": 107.55}, "sites": [["K", "2a", 0, 0, 0], ["K", "4g", 0, 0.329, 0], ["Np", "4h", 0, 0.1663, 0.5], ["Hf", "2d", 0, 0.5, 0.5], ["S", "4i", 0.259, 0, 0.7057], ["S", "8j", 0.2237, 0.3447, 0.7045]], "relaxed_in": "r²SCAN+rVV10", "starting_structure": "a calculated one from the Alexandria database"}, "ground_state": {"method": "r²SCAN+rVV10", "program": "dft", "energy_above_hull_meV_per_atom": 29, "band_gap_eV": 0.0, "band_gap_with_spin_orbit_eV": 0.0, "magnetic_order": "antiferromagnetic", "kind_of_order_is_decided_in_this_method": false}, "notes_on_the_results": {"notes": ["The remaining notes are on the crystal's structure and ground state.", "The magnetic order is undecided, since the lowest states are too close to rank with confidence.", "The ground state's Fermi level lies about 0.4 eV above a gap of about 0.7 eV, with 2 electrons between them for every 24 atoms. DFT can miss strong correlation in the 5f bands of neptunium, so the real states at the Fermi level may be quite different."]}, "run_times": {"this_property": ["HSE06 single point with band energies, with its SCF unconverged, 2 runs (24 atoms, 18 k-points, bands at 12 k-points, spin-polarised): 6.0 to 7.6 min each on 32 vCPUs (Intel Xeon).", "PBEsol+U single point, 3 runs (24 atoms, 6 k-points, spin-polarised): 36 s to 9.2 min each on 4 vCPUs (Intel Xeon), summing to 11 min.", "PBEsol+U search for the lowest filling of the orbitals (24 atoms, 6 k-points, spin-polarised, light settings): 81 s on 4 vCPUs (Intel Xeon).", "HSE06 single point with band energies (24 atoms, 18 k-points, bands at 12 k-points, spin-polarised): 21 min on 32 vCPUs (Intel Xeon).", "Together these used 19 vCPU-hours."]}}